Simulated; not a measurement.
{"defect": "a dangling bond on N, backed by two Si", "passivant": "F", "place": "5.4 Å into the amorphous Si₃N₄ from interface 1, the Ga face, (0001), of GaN under Si₃N₄", "stack": "Si₃N₄ on the polar faces of GaN", "series": ["one dangling bond's passivants (at H182, a dangling bond on N, backed by two Si) in a stack of Si₃N₄ on the polar faces of GaN, by the passivant", "F on the dangling bonds in a stack of Si₃N₄ on the polar faces of GaN", "F, at the dangling bond that H182 leaves in a stack of Si₃N₄ on the polar faces of Al₀.₂₅Ga₀.₇₅N, and in stacks of the same bonding, by the channel's share of Al"], "model": "The clean cell has 292 atoms and is 11.5 × 11.5 Å in the plane. It repeats 12 Å of GaN and 11 Å of amorphous Si₃N₄, with no vacuum. In the plane the GaN has r²SCAN's lattice constant (a = 3.184 Å). The film is one small network of about 3.0 g/cm³, which stands in for the glass. 10% of its atoms are H, which its band edges and permittivity leave out. Interface 1 has 13 Ga–N bonds to the film. Interface 2 has seven N–Si bonds to the film, with three threefold N atoms left unbonded to it. Both faces' bonding was chosen by counting electrons, to fill every bond and to offset the crystal's polarisation. In r²SCAN the highest filled level, which lies mostly on N in the film, is 0.4 eV over the channel's valence edge. The cell has one twofold N atom, five fourfold N atoms and one fivefold Si atom. The cell is one of 48 networks that were annealed by switching bonds under a model of springs, with 21 H atoms on chosen sorts of site. The learned potential PET-MAD relaxed the lowest, and r²SCAN chose among eight for a low energy, a clean gap, a small field in the channel and a usual density. The cell was aged until 47 anneals and pushes with PET-MAD proposed nothing that r²SCAN put 0.01 eV lower. r²SCAN then relaxed its atoms and its period. A real interface has many local structures, and this is only one.", "method": "Plane-wave PAW DFT in our DFT code, with waves that fade out about a cutoff of 510 eV and end at 561, the one k-point (¼, ¼, ¼) and 0.01 eV of Gaussian smearing. The meta-GGA r²SCAN and the screened hybrid HSE06 each relaxed all the atoms, at a fixed lattice. The learned potential PET-MAD, which knows no charge, relaxed 11 starts of the bare defect and 40 with the passivant, and proposed their forms. Rough neutral single points, and then the relaxed states' orbitals, suggested which charges could be stable with the Fermi level between about 0.1 and 4.8 eV on HSE06's scale below. No charge past ±4 was tried, nor past ±2 in a cell that differs from the clean one only by an O atom or an added H. r²SCAN relaxed the likeliest forms, and any that were built by rule, with the charge +1, 0 or −1 when bare and 0, −1 or −2 with the passivant. In each charge that the passivated one held, it also relaxed any new form among the lowest two that another learned potential found from those forms and 32 or more distortions. For the passivated defect that search had two rounds, whose starts and forms are counted together, repeats included. The second had more and other distortions, and handed up to twice as many forms to r²SCAN. HSE06 relaxed the lowest of them, and further starts. Each charge's lowest state was then solved again with a free spin and a search for lower electronic states. A charge counts only if it stays at the defect, and its periodic images are removed by this study's own solution of Komsa and Pasquarello's model for layered dielectrics. The single points are only of the charges that HSE06 holds. So small a cell can't show a shallow level. A layer's band edges are calculated apart, in the same functional on a k-mesh, and lined up by the potential at its inner atoms. They are the bulk material's, and lack a thin layer's confinement, though a monolayer's are those of the lone sheet. A crystal's have r²SCAN's shift from spin–orbit coupling, which nothing else has, and a glass's lie in the tails of its bands. No energy has vibrations or temperature.", "known_errors": "Against 10 measured activation energies of H₂'s reaction with dangling bonds and of the H's loss, with zero-point terms, HSE06 was 0.35 eV off on average (16% of their size). That missed our marks, but beat predicting no change between like cases. The others' mean misses were: HISS 0.36 eV (17%), r²SCAN 0.39 eV (18%). At the Si and Ge of a channel, its barriers counted from H₂ in the gas were on average 0.33 eV too low (21%), and its energies to free an H atom 0.48 eV too high (18%). Some of the measured barriers count from H₂ dissolved in the oxide, which could move that first error by 0.1 eV (6%) either way. Those are all in Si, SiGe, SiC or SiO₂, and no other material's, passivant's or step's energy was checked. r²SCAN's anharmonic X–H stretches were on average 2.6% from 12 measured ones, some of them on free surfaces. That failed our check, as it did no better between like cases than predicting no change. Against 10 measured levels of dangling bonds at Si and SiC under SiO₂, HSE06 was 0.58 eV off on average (28% of the gap). That failed our check, as it did no better between like cases than predicting no change. On Si its +1/0 levels were on average 0.31 eV too low (28%), and its 0/−1 levels 0.13 eV too high (12%). On SiC those of a C adatom over a second-layer C, which may not be the measured centre, were 2.01 eV too high (62%). On the hollow site, which was tried afterwards, its +1/0 level was 0.43 eV too low (13%), and its 0/−1 level 0.92 eV too high (28%). Against 46 measured levels of main-group defects in bulk crystals, placed in the middle of such stacks' channels, HSE06 gave a value for 43, and was 0.13 eV off on average (7% of the gap). That missed our marks, but beat predicting no change between like cases. Against 24 measured levels of transition metals placed likewise, HSE06 was 0.18 eV off on average (13% of the gap). That passed our check. Against 9 measured levels in insulators, which are less surely assigned, HSE06 gave a value for 7, and was 0.54 eV off on average (8% of the insulator's calculated gap), mostly too low. That missed our marks, but beat predicting no change between like cases. Against 36 measured valence offsets at insulators, HSE06 was 0.73 eV off on average (36% of their size), mostly too low. That missed our marks, but beat predicting no change between like cases. HSE06's isotropic hyperfine couplings were a median of 22% from 9 measured ones. That missed our marks, but beat predicting no change between like cases. This stack's HSE06 barrier for holes from amorphous Si₃N₄ into GaN, at its (0001) face, is 0.10 eV (23%) over the median of 4 laboratories' measurements, which span 1.6 eV. This stack's HSE06 barrier for holes from GaN into amorphous Si₃N₄, at its (000-1) face, is 0.51 eV (11% of the latter layer's calculated gap) under the median of 2 laboratories' measurements. At the nitride's K centre (a dangling bond on Si with three N behind it), HSE06 had the neutral's spin on that Si, as measured, at 6 of 6 sites, and the measured negative U at 2 of 6 sites (with no value at 1). The mean of its two levels was 1.22 eV too low (27% of the gap). This is no independent check. A 4×4 k-mesh moved r²SCAN's formation energies of seven defects by up to 0.03 eV (about 1%) in a stack on Si that is 12 Å wide, and a Si vacancy's by 0.18 eV (about 5%) in one of 11 Å. The search for forms had one round unless the method says two, and it can miss a lower one, above all in a glass. After one round, a harder search put some charge over 0.1 eV lower in r²SCAN in 18 of 70 random defects, by 0.55 eV on average (19% of those formation energies) and up to 1.3. After two, a third round did so in 8 of 50 others, by 0.47 eV on average (23% of those formation energies) and up to 1.0. A state with fewer than two unpaired electrons had our DFT code's light search for lower electronic states, and its standard one lowered none of 180 such states. In 139 defects, VASP's r²SCAN levels on the same structures differed by 0.02 eV on average (0.8% of the first layer's HSE06 gap). In 73 cases drawn at random, a wider search from another seed found a passivated form over 0.1 eV lower in r²SCAN for 21, by up to 3.44 eV (74% of its binding energy). In 69 cases, VASP's r²SCAN binding energy on the same structures differed by 0.03 eV on average (0.5%).", "notes": ["The stack was built round an H atom at this site, so a larger passivant may have less room than one that was there as the insulator grew.", "In each charge the search preferred forms in which the passivant stays as a cap on that atom. One with other bonds can be lower.", "In HSE06's charge −1 the passivant has left the defect's own atoms, and bonds to Si205.", "In HSE06's charge −2 the passivant has left the defect's own atoms, and bonds to Si205.", "The lone interstitial: In HSE06's charge −1 it brings the new bonds Si190–N245, Si206–N269 and Si206–F293. Charge +1 is lower in part of the gap, with holes in a new bond between two of the stack's anions beside the F.", "Where a charge has rebonded, that goes into its binding and reaction energies too.", "In HSE06 the valence band of amorphous Si₃N₄ reaches into the gap of GaN, to 0.37 eV, so a level or a Fermi level under that lies in that band.", "Bare: The defect may have further levels in its own layer's wider gap, since a charge whose orbital lies in the bands of GaN can't be kept on it here.", "With the passivant: In HSE06's charge −1 and −2 every held start rebonded, so that the defect left the site at which it was made, or spread into the glass. A level to a charge that stayed includes that rearrangement, which needn't be undone when the carrier returns.", "With the passivant: In r²SCAN charge 0 lies 2.55 eV lower, by its relaxation alone, once the defect has moved to a site nearby, which isn't counted here.", "With the passivant: The defect may have further levels in its own layer's wider gap, since a charge whose orbital lies in the bands of GaN can't be kept on it here.", "With the passivant: A level within about 1 eV of an edge of amorphous Si₃N₄ may be that of a carrier which the glass traps by itself, beside the defect."], "conventions": "Edges, levels and orbitals count from each functional's own valence edge of GaN, where that layer comes nearest to the bare defect, though a lone interstitial inside that layer counts from the edge at its own place. A built-in field makes that edge vary with depth, which moves any energy that changes the charge. A binding energy is what it takes to remove the passivant, and a reaction energy is negative where passivation gives energy off. An energy at an edge or at mid-gap has the Fermi level there in GaN, and each defect in its lowest held charge. Atoms keep their numbers in the clean stack, added ones follow those, and z runs across the layers. Each near atom is at its periodic image nearest the defect, so a bond may cross the cell's edge. An IAO charge is an atom's charge in our DFT code's intrinsic atomic orbitals.", "band_edges_eV": {"HSE06": {"GaN": {"valence": 0.0, "conduction": 3.21}, "amorphous Si₃N₄": {"valence": 0.37, "conduction": 4.82}}, "HISS": {"GaN": {"valence": 0.0, "conduction": 4.06}, "amorphous Si₃N₄": {"valence": 0.3, "conduction": 5.57}}, "TASK": {"GaN": {"valence": 0.0, "conduction": 3.11}, "amorphous Si₃N₄": {"valence": 0.44, "conduction": 4.95}}, "r²SCAN": {"GaN": {"valence": 0.0, "conduction": 2.36}, "amorphous Si₃N₄": {"valence": 0.46, "conduction": 4.01}}, "G₀W₀ from HSE06, in the bulk crystal, on HSE06's scale, with no like correction to the defect's levels": {"known_error": "G₀W₀'s edges aren't shown to be better than the hybrids'. It has no vertex terms or vibrations, its gap of Si is 1.41 eV, or 26% over the 1.12 measured at room temperature, and a start from r²SCAN made seven crystals' gaps 6 to 15% narrower.", "GaN": {"valence": -0.8, "conduction": 3.11}}}, "binding_energy_eV": {"against a free F atom": {"with both in charge 0": {"HSE06": 1.82, "HISS": 1.88, "r²SCAN": 1.87}, "with both in charge −1": {"HSE06": 3.05, "HISS": 3.17, "r²SCAN": 3.46}, "at the valence edge": {"HSE06": 0.22, "HISS": -0.03, "r²SCAN": 1.3}, "at mid-gap": {"HSE06": 2.86, "HISS": 2.99, "r²SCAN": 3.29}, "at the conduction edge": {"HSE06": 3.61, "HISS": 4.06, "r²SCAN": 3.65}}, "against interstitial F, as found at one place 4.7 Å into the amorphous Si₃N₄": {"at the valence edge, with that as the fluoride ion": {"HSE06": -0.85, "r²SCAN": -0.77}, "at mid-gap, with that as the fluoride ion": {"HSE06": 0.17, "r²SCAN": 0.05}, "at the conduction edge, with that as the fluoride ion": {"HSE06": -0.68, "r²SCAN": -0.78}, "at the valence edge, with that in its lowest charge, which in HSE06 is +1": {"HSE06": -5.26, "r²SCAN": -3.7}, "at mid-gap, with that in its lowest charge, which in HSE06 is +1": {"HSE06": -1.02, "r²SCAN": -0.52}}}, "reaction_energy_at_mid-gap_eV": {"exchanging atoms with F₂ molecules": {"HSE06": -2.08, "HISS": -2.34, "r²SCAN": -2.44}, "from HF, giving off 1/2 H₂": {"HSE06": 0.83, "HISS": 0.7, "r²SCAN": 0.38}}, "effect on the gap of GaN": {"bare, it has a deep level in the gap; with the passivant, it has a deep level in the gap, with a charge that has rebonded": ["HSE06", "HISS", "TASK", "r²SCAN"]}, "lowest_held_charges_as_the_Fermi_level_rises_through_that_gap": {"bare": {"HSE06": ["+1", "0", "−1"], "HISS": ["+1", "0", "−1"], "TASK": ["+1", "0", "−1"], "r²SCAN": ["+1", "0", "−1"]}, "passivated": {"HSE06": ["0", "−1", "−2"], "HISS": ["0", "−1", "−2"], "TASK": ["−1", "−2"], "r²SCAN": ["−1", "−2"]}}, "charge_transition_levels_eV": {"bare": {"+1/0": {"HSE06": 1.6, "HISS": 1.91, "TASK": 0.82, "r²SCAN": 0.81}, "0/−1": {"HSE06": 1.8, "HISS": 2.21, "TASK": 1.33, "r²SCAN": 1.35}}, "passivated": {"0/−1": {"HSE06": 0.57, "HISS": 0.92, "TASK": -0.35, "r²SCAN": -0.24}, "−1/−2": {"HSE06": 2.65, "HISS": 3.17, "TASK": 2.27, "r²SCAN": 2.18}}}, "agreement_of_the_functionals": {"spread_of_the_binding_energy_at_mid-gap": "0.43 eV, or 15% of HSE06's binding energy", "all_give_the_reaction_with_the_elements_one_sign": true}, "bare_at_mid-gap_in_HSE06": [{"charge": "0", "net_spin_moment_mu_B": 1, "atoms": [{"atom": "N181", "bonds_angstrom": {"Si232": 1.685, "Si203": 1.685}, "bond_angles_degrees": [140.0], "iao_charge": -0.89, "iao_charge_in_the_clean_stack": -1.04}], "largest_move_of_a_host_atom_angstrom": {"within 5 Å": 0.13, "beyond": 0.02}, "hirshfeld_spins": {"N181": 0.59, "N281": 0.2}, "hyperfine_couplings_MHz": [{"atom": "N181", "isotope": "N-14", "isotropic": 29.6, "principal_values": [-4.2, -2.8, 95.7]}, {"atom": "Si203", "isotope": "Si-29", "isotropic": 35.7, "principal_values": [31.1, 37.0, 39.1]}, {"atom": "N281", "isotope": "N-14", "isotropic": 8.4, "principal_values": [-5.1, -5.0, 35.4]}, {"atom": "Si232", "isotope": "Si-29", "isotropic": 16.9, "principal_values": [11.9, 19.2, 19.7]}], "localised_orbitals": [{"eV": 2.62, "spin": "down", "filling": 0.0, "share_on_the_near_atoms": 0.9, "largest_shares": {"N181": 0.55, "N281": 0.19}}], "included_correction_for_periodic_images_eV": 0.0}], "passivated_in_HSE06": [{"charge": "0", "net_spin_moment_mu_B": 0, "atoms": [{"atom": "F293", "bonds_angstrom": {"N181": 1.421}, "iao_charge": -0.23}, {"atom": "N181", "bonds_angstrom": {"F293": 1.421, "Si203": 1.735, "Si232": 1.758}, "bond_angles_degrees": [102.9, 116.2, 136.5], "iao_charge": -0.58, "iao_charge_in_the_clean_stack": -1.04}], "new_bonds_angstrom": {"N181–F293": 1.42}, "largest_move_of_a_host_atom_angstrom": {"within 5 Å": 0.16, "beyond": 0.05}, "included_correction_for_periodic_images_eV": 0.0}, {"charge": "−1", "net_spin_moment_mu_B": 1, "atoms": [{"atom": "F293", "bonds_angstrom": {"Si205": 1.597}, "iao_charge": -0.53}, {"atom": "N181", "bonds_angstrom": {"Si232": 1.673, "Si203": 1.715}, "bond_angles_degrees": [139.0], "iao_charge": -0.85, "iao_charge_in_the_clean_stack": -1.04}, {"atom": "Si205", "bonds_angstrom": {"F293": 1.597, "N285": 1.695, "N267": 1.737, "N265": 1.756}, "bond_angles_degrees": [95.7, 99.9, 101.7, 112.2, 119.9, 120.7], "iao_charge": 1.59, "iao_charge_in_the_clean_stack": 1.47}, {"atom": "N269", "bonds_angstrom": {"Si213": 1.653, "Si218": 1.67}, "bond_angles_degrees": [134.0], "iao_charge": -1.16, "iao_charge_in_the_clean_stack": -1.09}], "new_bonds_angstrom": {"Si205–F293": 1.6}, "broken_bonds_angstrom": {"Si205–N269": 2.97}, "largest_move_of_a_host_atom_angstrom": {"within 5 Å": 0.6, "beyond": 0.16}, "hirshfeld_spins": {"N181": 0.64, "N281": 0.15}, "hyperfine_couplings_MHz": [{"atom": "F293", "isotope": "F-19", "isotropic": 154.5, "principal_values": [123.9, 125.8, 213.8]}, {"atom": "N181", "isotope": "N-14", "isotropic": 25.1, "principal_values": [-12.4, -10.6, 98.3]}, {"atom": "Si203", "isotope": "Si-29", "isotropic": 34.5, "principal_values": [31.8, 35.0, 36.7]}, {"atom": "Si232", "isotope": "Si-29", "isotropic": 30.8, "principal_values": [27.4, 32.4, 32.7]}], "localised_orbitals": [{"eV": 3.53, "spin": "down", "filling": 0.0, "share_on_the_near_atoms": 0.91, "largest_shares": {"N181": 0.58, "N281": 0.14}}], "included_correction_for_periodic_images_eV": 0.1, "near_atoms_angstrom": {"F293": [0.15, -1.01, 0.2], "N181": [-0.58, 1.09, -0.4], "Si203": [0.16, 0.47, -1.81], "Si232": [-0.24, 2.18, 0.83], "Si205": [0.13, -2.57, -0.16], "N250": [0.96, 1.55, 1.9], "N292": [-0.76, -0.37, 2.51], "N241": [1.82, -0.21, -2.17], "Si220": [0.88, 0.03, 2.7], "N291": [-1.24, -0.12, -2.57], "N268": [2.12, -0.8, 1.93], "N277": [-2.93, -0.55, -0.1], "N281": [0.49, 2.04, -2.25], "N285": [-1.13, -2.59, -1.29], "N267": [1.78, -2.65, -0.7], "Si191": [1.6, 2.7, -1.07], "Si216": [-0.76, -2.09, 2.62], "N283": [0.61, 3.46, 0.12], "N265": [-0.34, -3.28, 1.38], "Si213": [1.85, -4.27, -1.3], "N269": [0.55, -4.63, -2.26], "Si218": [0.01, -4.06, -3.73]}}, {"charge": "−2", "net_spin_moment_mu_B": 0, "atoms": [{"atom": "F293", "bonds_angstrom": {"Si205": 1.579}, "iao_charge": -0.54}, {"atom": "N181", "bonds_angstrom": {"Si232": 1.612, "Si203": 1.661}, "bond_angles_degrees": [129.6], "iao_charge": -1.18, "iao_charge_in_the_clean_stack": -1.04}, {"atom": "Si205", "bonds_angstrom": {"F293": 1.579, "N285": 1.697, "N267": 1.739, "N265": 1.766}, "bond_angles_degrees": [95.7, 98.6, 102.0, 112.9, 119.9, 120.4], "iao_charge": 1.6, "iao_charge_in_the_clean_stack": 1.47}, {"atom": "N269", "bonds_angstrom": {"Si213": 1.643, "Si218": 1.649}, "bond_angles_degrees": [136.2], "iao_charge": -1.18, "iao_charge_in_the_clean_stack": -1.09}], "new_bonds_angstrom": {"Si205–F293": 1.58}, "broken_bonds_angstrom": {"Si205–N269": 2.91}, "largest_move_of_a_host_atom_angstrom": {"within 5 Å": 0.6, "beyond": 0.19}, "localised_orbitals": [{"eV": 1.02, "spin": "both", "filling": 1.0, "share_on_the_near_atoms": 0.49, "largest_shares": {"N181": 0.24, "N269": 0.1, "N261": 0.1, "N283": 0.07}}, {"eV": 1.96, "spin": "both", "filling": 1.0, "share_on_the_near_atoms": 0.87, "largest_shares": {"N181": 0.55, "N281": 0.12}}], "included_correction_for_periodic_images_eV": 0.44}], "higher_forms_with_the_passivant": {"charge 0": {"r²SCAN": [{"eV_higher": 1.86, "net_spin_moment_mu_B": 0, "new_bonds_angstrom": {"N181–F293": 1.46, "Si193–Si203": 2.29, "Si201–N281": 1.89, "N241–N281": 1.51}, "broken_bonds_angstrom": {"Si193–N281": 3.25, "Si203–N241": 2.83}}]}}, "run_times": ["r²SCAN relaxation in our DFT code, 21 runs (291 to 293 atoms): 60 to 1,205 s each on 16 vCPUs (AMD EPYC, Intel Xeon).", "search of the defect's forms with the learned potential PET-MAD, 5 runs (291 to 293 atoms): 223 to 980 s each on 16 vCPUs (AMD EPYC, Intel Xeon).", "r²SCAN single point with a search for lower states in our DFT code, 4 runs (291 to 292 atoms): 124 to 318 s each on 16 vCPUs (AMD EPYC, Intel Xeon).", "r²SCAN rough single points on the proposed forms in our DFT code, 11 runs (291 to 293 atoms): 51 to 349 s each on 16 vCPUs (AMD EPYC, Intel Xeon, Intel Xeon 6975P-C).", "HSE06 relaxation in our DFT code, 3 runs (292 to 293 atoms): 446 to 520 s each on 16 vCPUs (AMD EPYC, Intel Xeon).", "HSE06 single point with a search for lower states in our DFT code, 7 runs (291 to 293 atoms): 599 to 2,573 s each on 32 vCPUs (AMD EPYC, Intel Xeon).", "HSE06 relaxation in our DFT code, 6 runs (291 to 292 atoms): 18 to 30 s each on one H100.", "HISS single point with a search for lower states in our DFT code, 6 runs (291 to 292 atoms): 53 to 89 s each on one H100.", "HISS single point with a search for lower states in our DFT code (292 atoms): 620 s on 32 vCPUs (AMD EPYC).", "TASK single point with a search for lower states in our DFT code, 6 runs (291 to 292 atoms): 13 to 18 s each on one H100.", "TASK single point with a search for lower states in our DFT code (292 atoms): 135 s on 16 vCPUs (AMD EPYC).", "r²SCAN relaxation in our DFT code, 15 runs (292 to 293 atoms): 12 to 27 s each on one H100.", "relaxations with a learned potential, and not DFT, 12 runs (292 to 293 atoms): 8 to 20 s each on one shared H100.", "r²SCAN single point with a search for lower states in our DFT code, 7 runs (292 to 293 atoms): 13 to 19 s each on one H100.", "HSE06 single point with a search for lower states in our DFT code, 3 runs (292 atoms): 39 to 46 s each on one H100.", "HSE06 relaxation in our DFT code (293 atoms): 1,140 s on 32 vCPUs (Intel Xeon)."]}